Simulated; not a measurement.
{"formula": "CrNi3Rh4", "space_group": "Pmma", "property": "plasma frequency and Fermi velocity", "method": {"name": "r²SCAN", "program": "The DFT code and BoltzTraP2 26.3.1", "known_error": "In our tests on 28 metals, its plasma frequencies missed the measured ones by 13% in the median and were mostly too high, most of all in the magnets Fe and FeSn, at 1.7 and 2.6 times the measured."}, "notes": ["BoltzTraP2 interpolated the bands from 8316 irreducible k-points. The sums over the Fermi surface are at 300 K, without spin–orbit coupling. The plasma frequency is Drude's, unscreened. All electrons are taken to have one mean free path λ, which isn't calculated. Correlations that make electrons heavier are left out.", "These are the figures of the magnetic order that is given, and can change much with that order.", "The remaining notes are on the crystal's structure and ground state.", "r²SCAN puts the magnetic metals Cr, Fe and Co too low in energy beside many of their compounds, so one that has been made can seem unstable, most of all where that element is among its competing phases.", "r²SCAN can give a metal moments that are too large, or that the real one lacks, and can choose the wrong order."], "caution": "The crystal's structure or ground state is in some doubt; see the notes after the results.", "values": {"plasma_frequency_eV": 4.36, "rms_fermi_velocity_1e5_m_per_s": 2.76, "resistivity_times_mean_free_path_1e-16_ohm_m2": 8.34, "lowest_plasma_frequency_eV": 4.0, "highest_plasma_frequency_eV": 4.87, "resistivity_times_mean_free_path_along_best_axis_1e-16_ohm_m2": 6.73, "resistivity_times_mean_free_path_along_worst_axis_1e-16_ohm_m2": 9.85, "spin_polarisation_of_current_percent": -4}, "structure": {"cell": {"a": 8.47, "b": 5.343, "c": 4.459}, "sites": [["Cr", "2a", 0, 0, 0], ["Ni", "2b", 0, 0.5, 0], ["Ni", "2e", 0.25, 0, 0.3512], ["Ni", "2f", 0.25, 0.5, 0.3433], ["Rh", "4h", 0, 0.2507, 0.5], ["Rh", "4k", 0.25, 0.2545, 0.8587]], "relaxed_in": "r²SCAN", "starting_structure": "a calculated one from the Alexandria database"}, "ground_state": {"method": "r²SCAN", "program": "dft", "energy_above_hull_meV_per_atom": 62, "magnetic_order": "ferrimagnetic"}, "notes_on_the_results": {"notes": ["The plasma frequency is 4.87 eV along b, 4.17 along c and 4.00 along a, with a root mean square of 4.36.", "The resistivity times λ is 6.73 × 10⁻¹⁶ Ω m² along b, 9.13 along a and 9.85 along c, with a harmonic mean of 8.34.", "The mean plasma frequency is 3.03 eV for the majority spin and 3.14 eV for the minority spin, which add in squares. In these sums the two spins have 0.24 and 0.97 states per eV and atom, with root-mean-square velocities of 4.33 and 2.22 × 10⁵ m/s. With one relaxation time, the current's spin polarisation is 4%, in favour of the minority spin.", "The remaining notes are on the crystal's structure and ground state.", "The ground state leaves out spin–orbit coupling, which is strong on Rh, and can change or remove the moments, and with them the order and any gap."]}, "run_times": {"this_property": ["r²SCAN single point with band energies, 60 runs (16 atoms, 450 k-points, spin-polarised): from 32 s (bands at 160 k-points) to 3.0 min (bands at 277 k-points) on 16 vCPUs, summing to 98 min.", "BoltzTraP2, band interpolation and Boltzmann transport, 5 runs (16 atoms): from 7 s (30 bands, 80 irreducible k-points) to 60 s (31 bands, 3,000 irreducible k-points) on 4 vCPUs, summing to 95 s.", "BoltzTraP2, band interpolation and Boltzmann transport (16 atoms, 31 bands, 8,316 irreducible k-points): 3.8 min on 32 vCPUs (AMD EPYC).", "Together these used 28 vCPU-hours."]}}